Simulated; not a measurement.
{"formula": "V6GaSb", "space_group": "Pm-3", "property": "Mössbauer parameters", "of": {"nucleus": "121Sb"}, "method": {"name": "r²SCAN", "program": "dft", "known_error": "In our tests its isomer shifts missed 16 measured ones by 0.5 mm/s on average, and its quadrupole couplings missed 83 measured ones of various elements, three of them Sb's, by 10% in the median."}, "notes": ["The parameters are for atoms at rest. Velocities are for the γ ray of 37.13 keV. The coupling is eQVzz, for the ground level's tabulated quadrupole moment Q of −543 mb (Stone, IAEA, INDC(NDS)-0833, 2021).", "The hyperfine field rests on the calculated magnetic order, leaves out its orbital and dipolar parts, and isn't given as a value. At Sb in Pd₂MnSb it was 15% too large (Phys. Rev. C 13, OSTI 7362589).", "The isomer shift is against InSb, from the density at the nucleus by a straight line that is fitted to the measured shifts of 16 sites. In our tests that line put InSb itself at +0.47 mm/s, and not at zero. How well it ranks similar crystals hasn't been tested.", "Spin–orbit coupling is left out, which can move the gradients at and beside Sb. In our tests it moved some heavy elements' by next to nothing, and Bi's in Bi₂Se₃ by over half.", "The gradients are those of the magnetic state, whose order, uneven filling of the orbitals or slight distortion can give a site a gradient or an asymmetry that the structure's symmetry forbids.", "The remaining notes are on the crystal's structure and ground state.", "r²SCAN can give a metal moments that are too large, or that the real one lacks, and can choose the wrong order."], "caution": "The crystal's structure or ground state is in some doubt; see the notes after the results.", "values": {"sites": {"Sb": {"isomer_shift_mm_per_s": 3.38, "quadrupole_coupling_mm_per_s": -0.24, "Vzz_1e21_V_per_m2": 0.54, "asymmetry": 0.27, "Vzz_axis": "at 35° to its shortest bond (to V)", "contact_hyperfine_field_T": null}}}, "structure": {"cell": {"a": 4.845}, "sites": [["V", "6f", 0.2419, 0, 0.5], ["Ga", "1a", 0, 0, 0], ["Sb", "1b", 0.5, 0.5, 0.5]], "relaxed_in": "r²SCAN", "starting_structure": "a calculated one from the Materials Project"}, "ground_state": {"method": "r²SCAN", "program": "dft", "energy_above_hull_meV_per_atom": 47, "magnetic_order": "ferrimagnetic"}, "notes_on_the_results": {"notes": ["At Sb the calculation gives a contact hyperfine field of −4.8 T, counted as positive along the crystal's net spin moment.", "By Löwdin's projections, Sb's valence shell holds 1.44 s and 3.80 p electrons, of which the p orbital along the axis of Vzz holds 1.26 electrons, and the two across it 1.27 each on average. These counts move charge from anions to cations, so they compare only between sites with like neighbours, and to about 0.03 electron. In our tests an imbalance of under 0.2 electron followed the gradient poorly. In a few test crystals an s electron was worth about −19 mm/s of shift, and a p electron +1.", "The structure's symmetry would allow no gradient at Sb, but the magnetic order, or a distortion too slight to be shown, breaks that symmetry.", "The remaining notes are on the crystal's structure and ground state.", "In its magnetic order, a distortion strains the crystal by up to 0.5% and shifts atoms by up to 0.02 Å, which is averaged out in the structure that is given."]}, "run_times": {"this_property": ["r²SCAN single point with electric field gradients, 2 runs (16 atoms, spin-polarised): 74 s (350 k-points) and 2.3 min (900 k-points) on 16 vCPUs (AMD EPYC).", "r²SCAN single point (16 atoms, 432 k-points, spin-polarised): 1.9 min on 16 vCPUs (AMD EPYC).", "Together these used 88 vCPU-minutes."]}}